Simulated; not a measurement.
{"formula": "SrBiBS4", "space_group": "P2_1/m", "property": "band gap", "method": {"name": "HSE06, without phonons or spin–orbit coupling, but for the values that name the coupling", "program": "dft", "known_error": "In our tests on 56 compounds of Tl, Pb or Bi, HSE06 without spin–orbit coupling missed the measured gap by 0.5 eV on average, and was usually too wide."}, "notes": ["HSE06's band edges were sought on its k-mesh, at points where the ground state's bands lie at or near their edges, and where its own levels pointed to a narrower gap. So a place that symmetry doesn't fix is usually taken from those bands, and is only rough.", "The change that spin–orbit coupling makes to the gap is from HSE06 made self-consistent with it.", "In our tests on 16 gaps under 4 eV, HSE06 with the coupling was 0.2 eV narrower than measured on average, and it can be 1 eV narrower in an ionic crystal.", "Coordinates of k are in the reciprocal axes of the conventional cell."], "values": {"band_gap_eV": 2.42, "gap_type": "indirect", "valence_top_at": "zone-boundary point k = (0.5, 0, −0.5)", "conduction_bottom_at": "near k = (0.34, 0.39, 0.08)", "least_direct_gap_eV": 2.58, "least_direct_gap_at": "near k = (0.34, 0.39, 0.08)", "band_gap_with_spin_orbit_eV": 2.02, "least_direct_gap_with_spin_orbit_eV": 2.15}, "structure": {"cell": {"a": 6.342, "b": 6.348, "c": 8.016, "beta": 107.9}, "sites": [["Sr", "2e", 0.2142, 0.25, 0.4311], ["Bi", "2e", 0.2631, 0.25, 0.9578], ["B", "2e", 0.7151, 0.25, 0.8028], ["S", "2e", 0.89, 0.25, 0.0527], ["S", "2e", 0.9069, 0.25, 0.6513], ["S", "4f", 0.4772, 0.5106, 0.2465]], "relaxed_in": "r²SCAN", "starting_structure": "a calculated one from the Alexandria database"}, "ground_state": {"method": "r²SCAN", "program": "dft", "energy_above_hull_meV_per_atom": 40, "band_gap_eV": 1.97, "band_gap_with_spin_orbit_eV": 1.58, "magnetic_order": "none"}, "run_times": {"this_property": ["HSE06 single point with band energies, 2 runs (14 atoms): 13 s (18 k-points, bands at 3 k-points) and 18 s (30 k-points, bands at 12 k-points) on 16 vCPUs (AMD EPYC).", "HSE06+SOC single point with band energies (14 atoms, 18 k-points, bands at 3 k-points): 57 s on 16 vCPUs (AMD EPYC).", "Together these used 23 vCPU-minutes."]}}